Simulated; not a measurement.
{"formula": "MgPd2Ga2", "space_group": "P4/mbm", "property": "Bader charges", "method": {"name": "r²SCAN, with Bader's analysis of the density", "program": "our DFT code", "known_error": "In our tests on over 100 crystals, our DFT code's and VASP's mean charges of an element differed by 0.01 e in the median, and by about 0.3 e at most, in perchlorates, where our DFT code's match a calculation with all the electrons."}, "notes": ["A Bader charge is not an oxidation state: in a salt it's usually smaller, and in an alloy it also counts how the atoms share the space.", "Our own script averages the atoms' charges, and gives any maximum of the density on a bond between two like atoms of a non-metal or metalloid to those atoms.", "Electrons between the atoms, as in an electride, count as an atom's unless the density has a maximum there."], "caution": "The crystal's structure or ground state is in some doubt; see the notes after the results.", "values": {"mean_charges_e": {"Mg": 1.58, "Pd": -0.99, "Ga": 0.2}, "mean_basin_volumes_Å3": {"Mg": 6.3, "Pd": 21.4, "Ga": 14.5}}, "structure": {"cell": {"a": 7.227, "c": 2.998}, "sites": [["Mg", "2a", 0, 0, 0], ["Pd", "4h", 0.1707, 0.6707, 0.5], ["Ga", "4g", 0.3715, 0.8715, 0]], "relaxed_in": "r²SCAN", "starting_structure": "a calculated one from the Alexandria database"}, "ground_state": {"method": "r²SCAN", "program": "our DFT code", "energy_above_hull_meV_per_atom": 45, "magnetic_order": "none"}, "notes_on_the_results": {"notes": ["The remaining notes are on the crystal's structure and ground state.", "Another structure of this formula, one from Alexandria in space group C2/c, lies 16 meV per atom below the crystal."]}, "run_times": {"this_property": ["Our DFT code, r²SCAN single point with Bader charges (10 atoms, 550 k-points): 31 s on 4 vCPUs (Intel Xeon)."]}}